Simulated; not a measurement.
{"property": "capture of carriers at a defect's level", "host": "polar orthorhombic HfO₂", "formula": "HfO2", "space_group": "Pca2_1", "defect": "C on a site of O", "symbol": "C_O", "level": "(+6/+5)", "lies_on": "site 2 of O's 2 kinds (4 Hf at a mean 2.18 Å in the crystal)", "method": "Every value is calculated by DFT, and not measured, in our plane-wave PAW DFT code. Each is under its method's name: the screened hybrid HSE06; DD-r²SCAN, which is r²SCAN with a share of 1/ε∞ = 0.212 of unscreened exact exchange; the middle-range hybrid HISS; or plain r²SCAN, whose gap is too narrow. The cell has 144 sites, on r²SCAN's lattice, with one mean-value k-point and smooth cutoffs centred on 510 eV (HSE06 and HISS) and 540 eV (DD-r²SCAN and r²SCAN). Each charge's start came from a search of many sites, shapes and spins in r²SCAN and HSE06, on an earlier build. HSE06 relaxed those starts. To find two states that a downhill path joins, one charge's structure is then given the other charge and relaxed. Each method relaxed both states at those spins, and followed each along the line through the minima, with closed shells kept unpolarised. Lower electronic states were searched for at both minima's structures, and not at the other points. The points take a looser SCF tolerance than the default, which moved a test's energy by under 0.2 meV. Where the carrier leaves its orbital on the defect, the difference of the two curves is extended as a straight line. Levels have Kumagai and Oba's correction (Phys. Rev. B 89, 195205), and count from that method's own band edges. The ions beyond the cell are added, as a second vibration that a point charge displaces, to the relaxation energies, Huang–Rhys factors, light, barriers and cross-sections. Cross-sections follow Alkauskas, Yan and Van de Walle (Phys. Rev. B 90, 075202), on each method's anharmonic curves. All take HSE06's electron–phonon coupling with the bands within 26 meV of the edge, uncorrected for the cell's charge, and a point charge's Sommerfeld factor at HSE06's harmonic mean mass. That analysis is by our own code. There is no spin–orbit coupling, dispersion term, vibrational entropy or narrowing of the gap by vibrations.", "lab_check": {"result": "This kind missed most of the marks that were set before it was compared with measurements. Only its levels passed. The figures are HSE06's, mostly for Si, Ge and GaN, and no gate oxide or silicon nitride was checked.", "levels": "Passed in HSE06 and DD-r²SCAN, and missed in the other two. 55 of 57 were found, and missed by 0.13 eV on average (10% of the gap), and by up to 0.67. DD-r²SCAN's missed by 0.13, HISS's by 0.18 and r²SCAN's by 0.28. Differences within a host missed by 0.14 eV, which is 90% of their mean size, though those over 0.2 eV had the right sign in 93% of pairs. The only three in oxides (Ga₂O₃ and ZnO) were all about 0.4 eV too shallow (34 to 71% of their depth). HSE06's gaps of GaN and AlN are 8% too narrow, and the other hybrids' 5 to 16% too wide. Oxides' gaps may be further off.", "relaxation_energies": "Missed. 20 were too large by 0.17 eV on average (53% of the measured mean), as an offset and not a factor, and the other hybrids' were larger still. In GaN about 0.07 eV of that comes from how the measured ones are defined. Changes within a host were good to 28%, and those over 0.1 eV had the right sign in 96% of pairs. Ten phonon energies were 37% too low, largely as they leave out the ions beyond the cell.", "light": "Missed. All 16 energies were too low, by 0.45 eV on average (17%; DD-r²SCAN's missed by 12% and HISS's by 11%) and by up to 1.3 in ZnO, though changes over 0.2 eV within a host all had the right sign. Ten widths in GaN were within 11% on average, but their order was unreliable.", "cross_sections": "Missed badly. 30 of 44 got a value. The 16 that release under three times their relaxation energy were off by a median factor of 10, and by up to 10⁵. The other 14 were off by a median factor of about 6,000, and by up to 10¹⁰ or more, nearly all too low, as were all 7 at attractive centres.", "barriers": "Missed. The cross-sections' own had a value for only 11, which missed by 0.02 eV on average, or as much as their size. Of the 16 classical barriers on the curves, 8 were under 0.1 eV, and the rest were 0.12 to 2.3 eV. So a high barrier or a small cross-section here doesn't show that the real capture is slow."}, "known_error": "A random sample, of 69 levels of 25 defects, was repeated in HSE06 in a cell about twice as large, at one k-point. In gaps over 2 eV the levels moved by 0.3% of the gap on average, the relaxation energies by 1.5% of their mean and the barriers by 5% of theirs. In narrower gaps those were 1.3%, 7% and 27%, the last mostly in a few cases. Cross-sections typically moved under twofold, but at worst by over 10⁵ (in Ge). By the later, fuller set of those repeats, about one in nine distances between the minima, and one in seven Huang–Rhys factors, moved by 10% or more. Searching 26 crossings in all coordinates changed their barriers by about 20% of their mean, and lowered 5 by over 0.1 eV. In a small cell, VASP's HSE06 repeated 172 sums of the two relaxation energies to 0.3% of their mean in the wider gaps, and to 0.5% in the narrower. In one more it ended in another electronic state, and was 55% higher. A barrier that rests on an extended curve is rough. Searching 61 defects again, with three times the random moves, found a lower state at 7 of their 183 stable charges (4%).", "definitions": "Q is the mass-weighted distance along the straight line from the higher charge's minimum (x = 0) to the lower's (x = 1). A charge's relaxation energy is its energy at the other's structure above its own minimum. Its phonon energy is from the cell's curvature along Q about that minimum, and its Huang–Rhys factor counts the phonons in its relaxation. A barrier on the curves is the least classical energy at which the two states meet, with the carrier at its band's edge. Tunnelling or a crossing off the line can make a real activation energy far lower, and a repulsive centre's field adds to it. Marcus's is (released − λ)²/4λ, for the mean relaxation energy λ, where the two are within twofold. A capture is inverted if it releases more than the final charge's relaxation energy. Light's energies are vertical ones, between the level and that band's edge. They're given where they lie in the gap and both charges keep the carrier on the defect, and don't show that it glows. A width is at half height, for a Gaussian. It takes one vibration along the line for all those in the cell, and so is narrower than they would give wherever soft and stiff ones both take part. A cross-section is for direct capture by many phonons alone, into one final structure, and is the coefficient over √(3kT/m), with the density-of-states mass. It leaves out capture through excited or hydrogen-like states, other vibrations, Auger capture and light, so a real one can be far larger. The carrier is taken to be in its band, though many oxides trap holes by themselves. A host's atom between the sites, with an empty site beside it, has sometimes just swung aside by about 1 Å, with its bonds whole. A small v is a vacancy.", "notes_with_values_in_HSE06_unless_they_name_another_method": ["Some of these results are doubtful; see the notes after them."], "band_gap_eV": {"HSE06": 6.09, "DD-r²SCAN": 6.88, "HISS": 6.97, "r²SCAN": 4.94}, "level_above_valence_band_eV": {"HSE06": 4.2, "DD-r²SCAN": 4.63, "HISS": 4.9, "r²SCAN": 3.36}, "distance_between_the_minima_u½Å": {"HSE06": 3.0, "DD-r²SCAN": 3.04, "HISS": 3.04, "r²SCAN": 2.95}, "longest_move_of_an_atom_Å": {"HSE06": 0.27, "DD-r²SCAN": 0.29, "HISS": 0.28, "r²SCAN": 0.28}, "part_of_each_relaxation_energy_from_ions_beyond_the_cell_eV": 0.29, "states": [{"charge": 6, "net_spin_μB": 0, "structure_in_HSE06": "One O lies between the sites, with 1 C at 1.36 Å, 3 Hf at 2.16 to 2.50 Å and 5 O at 2.21 to 2.59 Å. One C lies between the sites, with 4 O at 1.36 to 1.40 Å and 5 Hf at 2.70 to 2.85 Å. The two empty sites are 2.82 Å apart. Those two atoms are 1.36 Å apart. Of the host's other atoms, these have drawn together: Hf–O from 3.25 to 2.30 Å, Hf–O from 3.25 to 2.30 Å and Hf–O from 3.25 to 2.36 Å. Of the host's other atoms, these have drawn apart: O–Hf from 2.23 to 3.09 Å and Hf–O from 2.24 to 3.27 Å.", "relaxation_energy_eV": {"HSE06": 1.23, "DD-r²SCAN": 1.29, "HISS": 1.33, "r²SCAN": 1.17}, "phonon_energy_meV": {"HSE06": 30, "DD-r²SCAN": 30, "HISS": 31, "r²SCAN": 29}, "Huang_Rhys_factor": {"HSE06": 35.0, "DD-r²SCAN": 36.0, "HISS": 37.0, "r²SCAN": 33.0}}, {"charge": 5, "net_spin_μB": 1, "structure_in_HSE06": "One O lies between the sites, with 1 C at 1.36 Å, 3 Hf at 2.16 to 2.52 Å and 5 O at 2.21 to 2.55 Å. One C lies between the sites, with 4 O at 1.36 to 1.40 Å and 5 Hf at 2.71 to 2.86 Å. A 3-fold site of O is empty, 1.18 Å from the O and 2.33 Å from the C. The two empty sites are 2.82 Å apart. Those two atoms are 1.36 Å apart. Of the host's other atoms, these have drawn together: Hf–O from 3.25 to 2.48 Å, Hf–O from 3.25 to 2.30 Å and Hf–O from 3.25 to 2.39 Å. Of the host's other atoms, these have drawn apart: O–Hf from 2.23 to 3.05 Å and Hf–O from 2.24 to 3.28 Å.", "relaxation_is_a_rough_one_from_an_extended_curve_in": "r²SCAN", "relaxation_energy_eV": {"HSE06": 1.06, "DD-r²SCAN": 1.14, "HISS": 1.17, "r²SCAN": 0.98}, "phonon_energy_meV": {"HSE06": 29, "DD-r²SCAN": 29, "HISS": 30, "r²SCAN": 28}, "Huang_Rhys_factor": {"HSE06": 30.0, "DD-r²SCAN": 33.0, "HISS": 33.0, "r²SCAN": 28.0}}], "electron_capture": {"reaction": "C_O(+6) + e⁻ → C_O(+5)", "centre": "attractive", "energy_released_eV": {"HSE06": 1.89, "DD-r²SCAN": 2.24, "HISS": 2.07, "r²SCAN": 1.58}, "barrier_rests_on_an_extended_curve_in": "HSE06, DD-r²SCAN, HISS and r²SCAN", "barrier_on_the_curves_eV": {"HSE06": "0.1 to 0.3, by where the extension begins"}, "Marcus's_barrier_eV": {"HSE06": 0.12, "DD-r²SCAN": 0.22, "HISS": 0.14, "r²SCAN": 0.06}, "emitted_light_eV": {"HSE06": 0.83, "DD-r²SCAN": 1.1, "HISS": 0.9}, "its_width_at_0_K_eV": {"DD-r²SCAN": 0.46, "HISS": 0.47}, "absorbed_light_that_frees_the_carrier_eV": {"HSE06": 3.13, "DD-r²SCAN": 3.53, "HISS": 3.4, "r²SCAN": 2.75}, "doubts_on_the_cross_section": "An attractive centre often captures much faster through its hydrogen-like states.", "direct_multiphonon_cross_section_at_300_K_cm²": {"DD-r²SCAN": 6.4e-17, "HISS": 9.7e-16, "r²SCAN": 1.9e-14}, "its_range_among_the_hybrids_in_decades": 1.2, "in_HSE06": {"coupling_eV_per_u½Å": 0.013, "coupling_taken_at": "C_O(+5)", "Sommerfeld_factor_at_300_K": 60.0}}, "hole_capture": {"reaction": "C_O(+5) + h⁺ → C_O(+6)", "centre": "repulsive", "energy_released_eV": {"HSE06": 4.2, "DD-r²SCAN": 4.63, "HISS": 4.9, "r²SCAN": 3.36}, "barrier_on_the_curves_eV": {"HISS": "over 2.5"}, "Marcus's_barrier_eV": {"HSE06": 2.03, "DD-r²SCAN": 2.41, "HISS": "over 2.5", "r²SCAN": 1.21}, "emitted_light_eV": {"HSE06": 2.96, "DD-r²SCAN": 3.34, "HISS": 3.57, "r²SCAN": 2.19}, "its_width_at_0_K_eV": {"HSE06": 0.54, "DD-r²SCAN": 0.55, "HISS": 0.56, "r²SCAN": 0.53}, "absorbed_light_that_frees_the_carrier_eV": {"HSE06": 5.26, "DD-r²SCAN": 5.77, "HISS": 6.07}, "doubts_on_the_cross_section": "In HSE06 the capture releases over three times its relaxation energy, where one vibration gives far too little, and other routes usually take over. A point charge overstates the repulsion of so heavy or weakly screened a carrier.", "direct_multiphonon_cross_section_at_300_K_cm²": {"HSE06": "under 1e-24", "DD-r²SCAN": "under 1e-24", "HISS": "under 1e-24", "r²SCAN": "under 1e-24"}, "in_HSE06": {"coupling_eV_per_u½Å": 0.0052, "coupling_taken_at": "C_O(+5)", "Sommerfeld_factor_at_300_K": 1e-08}}, "agreement_between_methods": {"the_level_lies": {"in the gap's upper half": "HSE06, DD-r²SCAN, HISS and r²SCAN"}, "the_lower_barrier_on_the_curves_is": {"the electron's": "DD-r²SCAN, HISS and r²SCAN"}, "the_electron's_capture_is": {"inverted": "HSE06, DD-r²SCAN, HISS and r²SCAN"}, "the_hole's_capture_is": {"inverted": "HSE06, DD-r²SCAN, HISS and r²SCAN"}, "range_of_λ_among_the_hybrids_as_percent_of_its_mean": 9}, "atoms_in_HSE06": {"orbital_that_takes_the_carrier": "By Löwdin's projections at x = 0.5 and one k-point, which can make like atoms differ, it has 36% on Hf1 (mostly d), 17% on Hf5 (mostly d) and 10% on Hf4 (mostly d), and 5% on the half of the atoms that is furthest from the defect.", "bonds_and_near_distances_that_change_most_Å_from_+6_to_+5": ["Hf4–O12 2.910 → 3.095", "Hf1–O5 2.301 → 2.479", "O5–Hf6 2.197 → 2.064", "Hf1–Hf5 3.36 → 3.23", "Hf2–O1 2.425 → 2.347", "Hf1–O11 2.071 → 2.146", "Hf5–O13 2.081 → 2.146"], "columns": "atom | place at x = 0, in Å from the defect's middle | move to x = 1, in Å | moments at x = 0 and 1, in μB | Bader charges likewise", "nearest_atoms": ["O1 | 0.10 -0.42 0.03 | 0.05 0.03 -0.03 | 0.00 0.03 | -1.30 -1.33", "C1 | -0.61 0.35 -0.84 | 0.02 0.01 -0.02 | 0.00 0.00 | 2.17 2.17", "O2 | -1.38 1.23 -0.09 | 0.02 -0.01 0.00 | 0.00 0.00 | -1.28 -1.28", "O3 | 0.20 1.12 -1.66 | 0.00 0.01 -0.03 | 0.00 0.00 | -1.30 -1.30", "O4 | -1.39 -0.48 -1.65 | 0.01 0.00 0.00 | 0.00 0.00 | -1.28 -1.28", "Hf1 | -0.92 0.18 1.83 | 0.02 -0.10 -0.01 | 0.00 0.31 | 2.76 2.45", "O5 | 0.77 -1.07 2.77 | 0.18 -0.03 0.21 | 0.00 0.06 | -1.42 -1.46", "O6 | 0.64 -3.41 0.16 | -0.01 -0.07 -0.03 | 0.00 0.02 | -1.39 -1.41", "Hf2 | 2.15 0.18 -1.11 | 0.00 0.00 0.02 | 0.00 0.00 | 2.76 2.76", "Hf3 | -0.55 -2.46 -1.26 | 0.00 0.00 0.01 | 0.00 0.03 | 2.77 2.77", "Hf4 | 1.85 -2.38 1.48 | -0.09 0.00 0.01 | 0.00 0.12 | 2.78 2.72", "O7 | 0.48 1.54 2.49 | 0.02 -0.04 -0.01 | 0.00 0.01 | -1.39 -1.40", "O8 | 0.11 3.67 0.73 | 0.00 0.00 0.01 | 0.00 0.00 | -1.37 -1.37", "O9 | 1.14 -1.37 -1.97 | 0.01 -0.01 0.01 | 0.00 0.00 | -1.36 -1.36", "O10 | -1.63 -0.67 3.47 | 0.05 0.07 0.10 | 0.00 0.03 | -1.34 -1.37", "Hf5 | -0.63 -2.37 4.00 | 0.00 0.02 -0.07 | 0.00 0.16 | 2.79 2.70", "O11 | -2.20 1.64 2.56 | -0.01 -0.02 -0.01 | 0.00 0.01 | -1.39 -1.39", "Hf6 | 1.97 0.39 3.88 | 0.03 0.02 0.02 | 0.00 0.02 | 2.81 2.79", "O12 | 3.61 -0.73 3.11 | 0.10 0.07 0.07 | 0.00 0.00 | -1.38 -1.37", "O13 | -0.05 -1.28 5.68 | -0.03 -0.03 0.05 | 0.00 0.00 | -1.37 -1.37"]}, "curves_in_HSE06": {"columns": "x | Q in u½Å | the cell's energy in eV above its own minimum, of C_O(+6) | of C_O(+5). Brackets mark a point that the curve leaves out, as one charge's electrons are changing their state there or before it, and a dash one that wasn't obtained.", "points": ["-1.63 | -4.90 | 2.603 | –", "-1.20 | -3.61 | 1.403 | –", "-0.79 | -2.37 | 0.603 | –", "-0.38 | -1.15 | 0.141 | (0.988)", "0.00 | 0.00 | 0.000 | (0.765)", "0.25 | 0.75 | 0.059 | 0.463", "0.50 | 1.50 | 0.236 | 0.213", "0.75 | 2.25 | 0.530 | 0.054", "1.00 | 3.00 | 0.941 | 0.000", "1.40 | 4.21 | 1.843 | 0.148", "1.81 | 5.43 | 3.051 | 0.607", "2.22 | 6.66 | 4.573 | 1.405", "2.65 | 7.95 | 6.467 | 2.602"]}, "host_crystal": {"primitive_cell_Å": ["0.0000 5.0301 0.0000", "0.0000 0.0000 5.0588", "5.2461 0.0000 0.0000"], "supercell_matrix": [[-2, 1, -1], [1, -2, -1], [-1, -2, 1]], "nearest_image_Å": 12.4, "means_over_directions_in_r²SCAN": {"optical_permittivity": 4.71, "static_permittivity": 21.6, "mean_longitudinal_optical_phonon_meV": 81}, "masses_of_one_band_and_valley_in_HSE06": {"electron": {"density_of_states": 1.9, "harmonic_mean": 1.8}, "hole": {"density_of_states": 3.5, "harmonic_mean": 1.9}}}, "notes_on_the_results": {"notes_with_values_in_HSE06_unless_they_name_another_method": ["In C_O(+6), C has left its site.", "This C_O(+5) lies 0.86 eV above the lowest that was found at that charge, and so is metastable. The level between the two charges' lowest states is at 3.34 eV from the valence band's edge.", "In C_O(+5), C has left its site.", "C_O(+5) is never the lowest charge (a negative U), by at least 0.86 eV: +6 and +4 are equal at 2.48 eV from the valence band's edge.", "In HSE06, DD-r²SCAN, HISS and r²SCAN the charge correction of C_O(+6) is large or fits poorly, so the level is less sure.", "In HSE06, DD-r²SCAN, HISS and r²SCAN the charge correction of C_O(+5) is large or fits poorly, so the level is less sure.", "In HSE06 the range of the electron's barrier includes an extension from a point at which two orbitals seem to mix, which tends to be too high.", "In HSE06 the carrier changes its orbital on the defect between the minima. The curves keep to one orbital, so barriers beyond that change are less sure.", "At charges of +5 and above the search for structures is much less sure in this polar host."]}, "run_times": ["HSE06 relaxation and search for lower electronic states in our DFT code, 4 runs (144 atoms): 32 to 55 s each on one H100.", "HSE06 in our DFT code: both charges' relaxations, the points of both curves, and the searches for lower electronic states (144 atoms): 237 s on one H100.", "HSE06 relaxation of the perfect supercell, and band edges in the primitive cell, in our DFT code (144 atoms): 20 s on one H200.", "HSE06 electron–phonon couplings with the band edges in our DFT code (144 atoms): 195 s on one H100.", "DD-r²SCAN in our DFT code: both charges' relaxations, the points of both curves, and the searches for lower electronic states (144 atoms): 310 s on one H100.", "DD-r²SCAN relaxation of the perfect supercell, and band edges in the primitive cell, in our DFT code (144 atoms): 23 s on one H200.", "HISS in our DFT code: both charges' relaxations, the points of both curves, and the searches for lower electronic states (144 atoms): 287 s on one H100.", "HISS relaxation of the perfect supercell, and band edges in the primitive cell, in our DFT code (144 atoms): 46 s on one H200.", "r²SCAN in our DFT code: both charges' relaxations, the points of both curves, and the searches for lower electronic states (144 atoms): 1,213 s on 32 vCPUs (AMD EPYC 9755).", "r²SCAN relaxation of the perfect supercell, and band edges in the primitive cell, in our DFT code (144 atoms): 34 s on 32 vCPUs (AMD EPYC)."]}